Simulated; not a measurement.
{"formula": "SrAu2F8", "space_group": "I422", "property": "Seebeck coefficient against doping and temperature", "of": {"carriers": "electrons"}, "method": {"name": "Boltzmann equation at a constant relaxation time, on HSE06's bands with spin–orbit coupling, as our own script fitted them to its levels and r²SCAN's", "program": "The DFT code and BoltzTraP2 26.3.1", "known_error": "In our only tests with gaps over 1 eV in r²SCAN, on three oxides and TiCoSb, whose gaps reach 2.2 eV, it fell short of all 14 measured coefficients, typically by a third."}, "notes": ["BoltzTraP2 interpolated the bands from 86 k-points that symmetry leaves distinct, and misses further points near the edges by about 1 meV.", "Each mass is that of one parabolic band with as many electrons and the same conductivity or Seebeck coefficient.", "The values without an axis are for grains of all orientations side by side.", "While one sign of carrier conducts, the coefficient depends on how the relaxation time changes with energy, and not on its length. The second set of values has scattering in proportion to the density of states, which in doped crystals missed measurements by more, nearly always falling short, and sometimes had the wrong sign.", "Doping only moves the Fermi level in the static crystal's bands, which is crude at 10²¹ per cm³. Phonon drag and polarons are left out, and whether the crystal can be so doped or so heated isn't calculated.", "The remaining notes are on the crystal's structure and ground state.", "In our tests on compounds of Rh, Ir, Pd, Pt or Au with oxygen or a halogen, the gap in r²SCAN was typically 30 to 50% narrower than HSE06's, which may itself be too wide."], "caution": "Some of these results are doubtful; see the notes after them.", "values": {"net_doping_per_cm3": [1e+18, 1e+19, 1e+20, 1e+21], "seebeck_coefficient_microvolt_per_K": {"300 K": [-699, -500, -305, -125], "600 K": [-776, -578, -380, -185], "900 K": [-812, -614, -415, -217]}, "seebeck_coefficient_with_scattering_by_density_of_states_microvolt_per_K": {"300 K": [-636, -438, -244, -71], "600 K": [-723, -525, -327, -134], "900 K": [-770, -572, -373, -176]}, "seebeck_coefficient_by_axis_microvolt_per_K": {"a": {"300 K": [-702, -504, -308, -128], "600 K": [-779, -580, -382, -188], "900 K": [-813, -615, -417, -218]}, "c": {"300 K": [-697, -499, -303, -123], "600 K": [-774, -576, -378, -183], "900 K": [-811, -612, -414, -216]}}, "conductivity_over_relaxation_time_1e18_per_ohm_m_s": {"300 K": [0.0089, 0.088, 0.87, 7.5], "600 K": [0.0055, 0.055, 0.54, 4.8], "900 K": [0.0036, 0.036, 0.36, 3.3]}, "conductivity_over_relaxation_time_by_axis_1e18_per_ohm_m_s": {"a": {"300 K": [0.005, 0.05, 0.49, 4.3], "600 K": [0.0032, 0.032, 0.31, 2.8], "900 K": [0.0021, 0.021, 0.21, 1.9]}, "c": {"300 K": [0.017, 0.17, 1.6, 14], "600 K": [0.01, 0.1, 1.0, 8.7], "900 K": [0.0066, 0.066, 0.66, 5.9]}}, "fermi_level_above_the_conduction_band_bottom_eV": {"300 K": [-0.15, -0.09, -0.03, 0.05], "600 K": [-0.37, -0.25, -0.12, 0.0], "900 K": [-0.6, -0.42, -0.25, -0.06]}, "conductivity_mass_in_electron_masses": {"300 K": [3.2, 3.2, 3.2, 3.8], "600 K": [5.1, 5.1, 5.2, 5.9], "900 K": [7.8, 7.8, 7.9, 8.7]}, "seebeck_mass_in_electron_masses": {"300 K": [4.9, 4.9, 4.9, 4.7], "600 K": [4.5, 4.5, 4.4, 4.2], "900 K": [3.9, 3.9, 3.9, 3.7]}, "highest_power_factor_over_relaxation_time_1e10_W_per_m_K2_s": {"300 K": 13, "600 K": 16, "900 K": 15}, "doping_at_that_power_factor_per_cm3": {"300 K": 6e+20, "600 K": 9e+20, "900 K": 1e+21}, "seebeck_coefficient_at_that_power_factor_microvolt_per_K": {"300 K": -164, "600 K": -191, "900 K": -217}, "gap_of_these_bands_eV": 4.32}, "structure": {"cell": {"a": 5.729, "c": 11.086}, "sites": [["Sr", "2a", 0, 0, 0], ["Au", "4d", 0, 0.5, 0.25], ["F", "16k", 0.164, 0.3244, 0.8726]], "relaxed_in": "r²SCAN", "starting_structure": "a calculated one, made by putting other elements into a structure from the Materials Project or the Crystallography Open Database and relaxing it with the learned potential PET-OMat"}, "ground_state": {"method": "r²SCAN", "program": "dft", "energy_above_hull_meV_per_atom": 7, "magnetic_order": "none"}, "notes_on_the_results": {"notes": ["The bands are r²SCAN's, corrected by a fit to HSE06's own levels at 36 k-points. Near the edges the fit misses a point that is left out of it by about 4 meV, on average.", "The bands have a gap of 4.32 eV, against a gap of 2.66 eV in r²SCAN with spin–orbit coupling.", "Within 0.3 eV of their bottom, the conduction bands have minima at the zone-boundary point k = (0.5, 0.5, 0) (2 valleys) and at Γ (one valley, 0.20 eV higher). Here k is in the reciprocal axes of the conventional cell. Valleys with a barrier of under 15 meV between them count as one.", "The highest power factor is sought among the dopings of 10¹⁷ to 10²¹ per cm³ that give the coefficient the carriers' own sign, and leave the Fermi level within 0.5 eV of the gap. At 900 K it is still rising at one of those limits.", "The remaining notes are on the crystal's structure and ground state.", "The crystal lies 7 meV per atom above another structure of this formula, one built by analogy with a form of BaAu₂F₈, in space group I-4."]}, "run_times": {"this_property": ["r²SCAN+SOC single point with band energies, 3 runs (11 atoms, 75 k-points): from 10 s (bands at 27 k-points) to 18 s (bands at 59 k-points) on 16 vCPUs (AMD EPYC), summing to 45 s.", "r²SCAN+SOC single point with band energies (11 atoms, 75 k-points, bands at 6 k-points): 23 s on 4 vCPUs (AMD EPYC).", "Gaussian-process model of a hybrid's correction to the bands, 3 runs: 1 to 2 s each on 4 vCPUs (AMD EPYC), summing to 4 s.", "HSE06+SOC single point with band energies, 2 runs (11 atoms, 3×3×3 k-mesh, light settings): 72 s (bands at 12 k-points) and 96 s (bands at 18 k-points) on 16 vCPUs (AMD EPYC).", "BoltzTraP2, band interpolation and Boltzmann transport (11 atoms, 16 bands, 86 irreducible k-points): 7 s on 4 vCPUs (AMD EPYC).", "BoltzTraP2, band interpolation and search for valleys (11 atoms, 16 bands, 86 irreducible k-points): 3 s on 4 vCPUs (AMD EPYC).", "Together these used 59 vCPU-minutes."]}}